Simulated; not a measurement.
{"series": "Ions by the loss of H from IrHClₙ, in the gas", "what_changes": "the number of Cl ligands, n", "about": "These values are gathered from the members' own records, and the series may have further members that aren't given here. A pair of members is compared in the methods that have both. The methods disagree on it if two put it in opposite orders, each by more than any stated margin, and it's otherwise too close to tell if one is within that margin. Signs are counted likewise. A percentage is null where the mean size is within the margin. Agreement between methods doesn't show that they're right.", "quantities": [{"quantity": "the threshold at 0 K of dissociative attachment, with the electron on what is lost, in eV", "methods_and_checks": ["A threshold is the least energy that an electron has to bring for the parts at rest, with no barrier or resonance calculated, and a negative one means that the step gives out energy. Single points in PySCF, in a triple-zeta basis with diffuse functions (quadruple zeta for CCSD(T)), on ωB97X-D3(BJ) structures, with a shared spin–orbit shift and, unless the value is vertical, zero-point energy. A member may never have been made. Each ion has the lowest form that any start reached. Other isomers weren't searched for, and may lie lower. Thresholds of attachment aren't checked against measurements."], "members": [{"member": "e⁻ + IrH → Ir + H⁻", "note": "The spin–orbit shift, which is only rough for a transition metal's ions, is 0.21 eV for this value.", "ωB97M-V": 2.27, "PBE0-D3(BJ)": 2.38, "r²SCAN-D4": 2.45, "B2GP-PLYP-D3(BJ)": 2.44, "CCSD(T)": 2.34}, {"member": "e⁻ + IrHCl → IrCl + H⁻", "ωB97M-V": 2.06, "PBE0-D3(BJ)": 2.27, "r²SCAN-D4": 2.22, "B2GP-PLYP-D3(BJ)": 2.31, "CCSD(T)": 2.2}, {"member": "e⁻ + IrHCl2 → IrCl2 + H⁻", "ωB97M-V": 1.85, "PBE0-D3(BJ)": 2.11, "r²SCAN-D4": 2.16, "B2GP-PLYP-D3(BJ)": 2.18, "CCSD(T)": 2.02}, {"member": "e⁻ + IrHCl3 → IrCl3 + H⁻", "ωB97M-V": 1.85, "PBE0-D3(BJ)": 2.01, "r²SCAN-D4": 1.99, "B2GP-PLYP-D3(BJ)": 2.13, "CCSD(T)": 1.93}], "agreement": {"margin": 0.05, "all methods": {"on_each_member's_sign": {"agree": 4, "disagree": 0}, "on_each_pair's_order": {"agree": 5, "disagree": 0, "too_close_to_tell": 1}}, "PBE0-D3(BJ) against ωB97M-V": {"on_each_member's_sign": {"agree": 4, "disagree": 0}, "on_each_pair's_order": {"agree": 5, "disagree": 0, "too_close_to_tell": 1}, "mean_difference": 0.185, "mean_absolute_difference_as_percent_of_the_mean_size": 9.2, "mean_absolute_difference_in_changes_between_members_as_percent_of_their_mean_size": 34.0}, "r²SCAN-D4 against ωB97M-V": {"on_each_member's_sign": {"agree": 4, "disagree": 0}, "on_each_pair's_order": {"agree": 5, "disagree": 0, "too_close_to_tell": 1}, "mean_difference": 0.198, "mean_absolute_difference_as_percent_of_the_mean_size": 9.8, "mean_absolute_difference_in_changes_between_members_as_percent_of_their_mean_size": 36.1}, "B2GP-PLYP-D3(BJ) against ωB97M-V": {"on_each_member's_sign": {"agree": 4, "disagree": 0}, "on_each_pair's_order": {"agree": 5, "disagree": 0, "too_close_to_tell": 1}, "mean_difference": 0.257, "mean_absolute_difference_as_percent_of_the_mean_size": 12.8, "mean_absolute_difference_in_changes_between_members_as_percent_of_their_mean_size": 34.7}, "CCSD(T) against ωB97M-V": {"on_each_member's_sign": {"agree": 4, "disagree": 0}, "on_each_pair's_order": {"agree": 5, "disagree": 0, "too_close_to_tell": 1}, "mean_difference": 0.115, "mean_absolute_difference_as_percent_of_the_mean_size": 5.7, "mean_absolute_difference_in_changes_between_members_as_percent_of_their_mean_size": 24.5}}}, {"quantity": "the threshold at 0 K of dissociative ionisation, in eV", "methods_and_checks": ["A threshold is the least energy that an electron has to bring for the parts at rest, with no barrier or resonance calculated, and a negative one means that the step gives out energy. Single points in PySCF, in a triple-zeta basis with diffuse functions (quadruple zeta for CCSD(T)), on ωB97X-D3(BJ) structures, with a shared spin–orbit shift and, unless the value is vertical, zero-point energy. A member may never have been made. Each ion has the lowest form that any start reached. Other isomers weren't searched for, and may lie lower. The check that follows covers only the members that are marked as within it. On 16 measured thresholds of dissociative ionisation (of halomethanes, three hydrides and three carbonyls), ωB97M-V is off by a mean of 0.25 eV (2.1%), which passes the limit of 3% that was set beforehand, as do its trends."], "members": [{"member": "e⁻ + IrH → Ir⁺ + H + 2 e⁻", "note": "The methods disagree on the spin of Ir⁺: the triplet is lower in ωB97M-V, by up to 0.13 eV. The relaxed Ir⁺ is taken as the quintet in every method. The spin–orbit shift, which is only rough for a transition metal's ions, is 0.15 eV for this value.", "ωB97M-V": 11.89, "PBE0-D3(BJ)": 11.82, "r²SCAN-D4": 11.97, "B2GP-PLYP-D3(BJ)": 11.76, "CCSD(T)": 11.73}, {"member": "e⁻ + IrHCl → IrCl⁺ + H + 2 e⁻", "ωB97M-V": 11.85, "PBE0-D3(BJ)": 11.82, "r²SCAN-D4": 11.94, "B2GP-PLYP-D3(BJ)": 11.91, "CCSD(T)": 11.95}, {"member": "e⁻ + IrHCl2 → IrCl2⁺ + H + 2 e⁻", "ωB97M-V": 12.69, "PBE0-D3(BJ)": 12.47, "r²SCAN-D4": 12.55, "B2GP-PLYP-D3(BJ)": 12.57, "CCSD(T)": 12.72}, {"member": "e⁻ + IrHCl3 → IrCl3⁺ + H + 2 e⁻", "note": "The quartet of IrCl3⁺ lies too close to its doublet to be sure of its spin.", "ωB97M-V": 12.19, "PBE0-D3(BJ)": 11.97, "r²SCAN-D4": 11.86, "B2GP-PLYP-D3(BJ)": 11.9, "CCSD(T)": 12.08}], "agreement": {"margin": 0.05, "all methods": {"on_each_member's_sign": {"agree": 4, "disagree": 0}, "on_each_pair's_order": {"agree": 3, "disagree": 2, "too_close_to_tell": 1}}, "PBE0-D3(BJ) against ωB97M-V": {"on_each_member's_sign": {"agree": 4, "disagree": 0}, "on_each_pair's_order": {"agree": 5, "disagree": 0, "too_close_to_tell": 1}, "mean_difference": -0.135, "mean_absolute_difference_as_percent_of_the_mean_size": 1.1, "mean_absolute_difference_in_changes_between_members_as_percent_of_their_mean_size": 25.5}, "r²SCAN-D4 against ωB97M-V": {"on_each_member's_sign": {"agree": 4, "disagree": 0}, "on_each_pair's_order": {"agree": 3, "disagree": 2, "too_close_to_tell": 1}, "mean_difference": -0.075, "mean_absolute_difference_as_percent_of_the_mean_size": 1.3, "mean_absolute_difference_in_changes_between_members_as_percent_of_their_mean_size": 52.5}, "B2GP-PLYP-D3(BJ) against ωB97M-V": {"on_each_member's_sign": {"agree": 4, "disagree": 0}, "on_each_pair's_order": {"agree": 4, "disagree": 0, "too_close_to_tell": 2}, "mean_difference": -0.12, "mean_absolute_difference_as_percent_of_the_mean_size": 1.2, "mean_absolute_difference_in_changes_between_members_as_percent_of_their_mean_size": 37.6}, "CCSD(T) against ωB97M-V": {"on_each_member's_sign": {"agree": 4, "disagree": 0}, "on_each_pair's_order": {"agree": 5, "disagree": 0, "too_close_to_tell": 1}, "mean_difference": -0.035, "mean_absolute_difference_as_percent_of_the_mean_size": 0.8, "mean_absolute_difference_in_changes_between_members_as_percent_of_their_mean_size": 32.6}}}, {"quantity": "the threshold at 0 K of dissociative attachment, with the electron on what remains, in eV", "methods_and_checks": ["A threshold is the least energy that an electron has to bring for the parts at rest, with no barrier or resonance calculated, and a negative one means that the step gives out energy. Single points in PySCF, in a triple-zeta basis with diffuse functions (quadruple zeta for CCSD(T)), on ωB97X-D3(BJ) structures, with a shared spin–orbit shift and, unless the value is vertical, zero-point energy. A member may never have been made. Each ion has the lowest form that any start reached. Other isomers weren't searched for, and may lie lower. Thresholds of attachment aren't checked against measurements."], "members": [{"member": "e⁻ + IrH → Ir⁻ + H", "ωB97M-V": 1.63, "PBE0-D3(BJ)": 1.55, "r²SCAN-D4": 1.54, "B2GP-PLYP-D3(BJ)": 1.45, "CCSD(T)": 1.4}, {"member": "e⁻ + IrHCl → IrCl⁻ + H", "note": "The doublet of IrCl⁻ lies too close to its quartet to be sure of its spin.", "ωB97M-V": 1.07, "PBE0-D3(BJ)": 1.01, "r²SCAN-D4": 0.95, "B2GP-PLYP-D3(BJ)": 0.95, "CCSD(T)": 0.93}, {"member": "e⁻ + IrHCl2 → IrCl2⁻ + H", "ωB97M-V": -0.43, "PBE0-D3(BJ)": -0.24, "r²SCAN-D4": -0.05, "B2GP-PLYP-D3(BJ)": -0.38, "CCSD(T)": -0.32}, {"member": "e⁻ + IrHCl3 → IrCl3⁻ + H", "note": "The quartet of IrCl3⁻ lies too close to its doublet to be sure of its spin.", "ωB97M-V": -0.95, "PBE0-D3(BJ)": -0.68, "r²SCAN-D4": -0.44, "B2GP-PLYP-D3(BJ)": -0.72, "CCSD(T)": -0.81}], "agreement": {"margin": 0.05, "all methods": {"on_each_member's_sign": {"agree": 3, "disagree": 0, "too_close_to_tell": 1}, "on_each_pair's_order": {"agree": 6, "disagree": 0}}, "PBE0-D3(BJ) against ωB97M-V": {"on_each_member's_sign": {"agree": 4, "disagree": 0}, "on_each_pair's_order": {"agree": 6, "disagree": 0}, "mean_difference": 0.08, "mean_absolute_difference_as_percent_of_the_mean_size": 14.7, "mean_absolute_difference_in_changes_between_members_as_percent_of_their_mean_size": 14.1}, "r²SCAN-D4 against ωB97M-V": {"on_each_member's_sign": {"agree": 3, "disagree": 0, "too_close_to_tell": 1}, "on_each_pair's_order": {"agree": 6, "disagree": 0}, "mean_difference": 0.17, "mean_absolute_difference_as_percent_of_the_mean_size": 27.0, "mean_absolute_difference_in_changes_between_members_as_percent_of_their_mean_size": 25.5}, "B2GP-PLYP-D3(BJ) against ωB97M-V": {"on_each_member's_sign": {"agree": 4, "disagree": 0}, "on_each_pair's_order": {"agree": 6, "disagree": 0}, "mean_difference": -0.005, "mean_absolute_difference_as_percent_of_the_mean_size": 14.2, "mean_absolute_difference_in_changes_between_members_as_percent_of_their_mean_size": 15.2}, "CCSD(T) against ωB97M-V": {"on_each_member's_sign": {"agree": 4, "disagree": 0}, "on_each_pair's_order": {"agree": 6, "disagree": 0}, "mean_difference": -0.03, "mean_absolute_difference_as_percent_of_the_mean_size": 15.2, "mean_absolute_difference_in_changes_between_members_as_percent_of_their_mean_size": 14.7}}}]}